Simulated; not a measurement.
{"material": "amorphous Si₀.₉Sc₀.₁O₁.₉₅ on InAlAs₂", "family": "amorphous insulators on silicon, germanium and other cubic channels", "design": {"channel": "InAlAs2", "host": "Si", "guest": "Sc", "share": 0.1, "nitrogen": 0}, "what": "one cell of amorphous Si₀.₉Sc₀.₁O₁.₉₅", "formula": "Sc4O76Si35", "method": "Quenched from the melt with the learned potential PET-MAD, which also gave the vibrations, and relaxed with its cell in r²SCAN (our DFT code). The gap with vibrations is from one snapshot, so its difference from the gap at rest is noisy. A gap is at Γ. It passes over one filled level for every 20 anions, and up to as many empty ones that are spread over fewer than ten atoms. The optical permittivity is from r²SCAN in VASP.", "check_against_measurements": {"summary": "This method failed its check, against internal photoemission from one group on 12 channels and photoemission from seven groups on silicon. Between channels, a change in the insulator's conduction edge over the channel's valence edge was 0.68 eV off (root mean square), where 0.5 was allowed and predicting no change gives 0.70. A change of insulator was 0.69 eV off for electrons, against 0.64, and 0.87 for holes, against 0.92. Without silica, both were about twice as far off as predicting no change. Against internal photoemission, the conduction edges of insulators other than silica lay 0.5 eV too low on silicon, on average, and 0.5 eV too high on germanium. Barriers for holes were 0.7 eV too high on average, and Al₂O₃'s and HfO₂'s on silicon 0.9 to 2.3 eV too high. Nine of the alloy channels weren't compared, SiGe among them. The channel's gap, which the barrier for electrons subtracts, is unchecked, as are the density, the permittivity and the bonds.", "properties": {}}, "caveats": ["By our own rule, a cell is partly crystallised if its cations' strongest Bragg peak is over half a perfect crystal's. Glassy ones have 0.15 to 0.4 of it, and some lie between.", "The hybrid's gaps of these glasses can miss those of real films by about 2 eV either way. Silica's is 9.9 eV against a measured 8.9 (Afanas'ev and Stesmans, 2000)."], "quench_ps": 13.8, "partly_crystallised": false, "density_g_cm3": 2.353, "optical_permittivity_zz": 2.275, "gap_ev": {"r2scan": 5.732, "hse06": 7.128, "dielectric_dependent_pbe0": 10.103, "dielectric_dependent_pbe0_with_vibrations": 8.914}, "cations": {"Sc": {"anions_around": 5.25, "median_bond_angstrom": 2.051}, "Si": {"anions_around": 4.0, "median_bond_angstrom": 1.621}}, "largest_force_left_ev_angstrom": 0.036, "structure_from_learned_potential": {"lattice_angstrom": [[11.896, 0.0, 0.0], [0.0, 11.896, 0.0], [0.0, 0.0, 11.896]], "sites_fractional": [["Si", 0.5865, 0.371, 0.5721], ["Si", 0.4762, 0.8958, 0.3359], ["Si", 0.822, 0.2695, 0.2029], ["Sc", 0.0444, 0.5616, 0.5504], ["Si", 0.7976, 0.8278, 0.8708], ["O", 0.2078, 0.5707, 0.1326], ["O", 0.9542, 0.1453, 0.4532], ["O", 0.542, 0.8381, 0.0075], ["Si", 0.9441, 0.6282, 0.7854], ["O", 0.4712, 0.0466, 0.9373], ["O", 0.3954, 0.4488, 0.3362], ["O", 0.1825, 0.3679, 0.241], ["Si", 0.4712, 0.4576, 0.2229], ["O", 0.5946, 0.6571, 0.3979], ["O", 0.5048, 0.1249, 0.1364], ["O", 0.2389, 0.3946, 0.9542], ["O", 0.4121, 0.8551, 0.4478], ["O", 0.149, 0.0207, 0.9735], ["O", 0.2007, 0.5535, 0.3609], ["Sc", 0.1849, 0.7527, 0.7637], ["O", 0.0655, 0.85, 0.721], ["Si", 0.5238, 0.625, 0.5102], ["Sc", 0.1721, 0.6277, 0.9832], ["Si", 0.7324, 0.9409, 0.3432], ["O", 0.9363, 0.975, 0.0931], ["O", 0.2518, 0.3801, 0.7328], ["Si", 0.2203, 0.2507, 0.3012], ["O", 0.1272, 0.8825, 0.1482], ["O", 0.8481, 0.3934, 0.2523], ["Si", 0.3703, 0.3796, 0.9948], ["O", 0.9953, 0.9814, 0.3039], ["Si", 0.8202, 0.732, 0.274], ["Si", 0.7752, 0.2493, 0.7064], ["O", 0.8958, 0.3064, 0.6929], ["O", 0.6697, 0.8165, 0.8212], ["O", 0.6386, 0.33, 0.4516], ["O", 0.4623, 0.9586, 0.6428], ["Si", 0.5784, 0.6864, 0.2637], ["O", 0.1986, 0.6127, 0.6536], ["Si", 0.1918, 0.9035, 0.0294], ["O", 0.2839, 0.449, 0.5387], ["Si", 0.1859, 0.3292, 0.8455], ["O", 0.7821, 0.8548, 0.0038], ["Si", 0.4216, 0.5717, 0.8454], ["Si", 0.2773, 0.5028, 0.666], ["O", 0.7719, 0.2132, 0.8392], ["O", 0.6995, 0.7167, 0.2082], ["O", 0.7799, 0.029, 0.4325], ["O", 0.3051, 0.6323, 0.8828], ["Si", 0.9203, 0.4937, 0.3107], ["Si", 0.4312, 0.1253, 0.2502], ["O", 0.4034, 0.9968, 0.2833], ["O", 0.0537, 0.3515, 0.8482], ["O", 0.5723, 0.3712, 0.2407], ["O", 0.3926, 0.4207, 0.1202], ["O", 0.6746, 0.3347, 0.6711], ["Si", 0.8614, 0.0777, 0.5294], ["O", 0.2648, 0.9871, 0.7972], ["O", 0.3185, 0.1946, 0.2239], ["O", 0.0468, 0.0588, 0.7782], ["O", 0.0573, 0.4375, 0.6488], ["O", 0.3003, 0.8464, 0.638], ["O", 0.5207, 0.5811, 0.2003], ["O", 0.9695, 0.473, 0.4328], ["O", 0.3921, 0.6182, 0.4696], ["O", 0.0228, 0.5208, 0.2242], ["O", 0.5315, 0.649, 0.8638], ["O", 0.2915, 0.0979, 0.6137], ["Si", 0.8009, 0.9661, 0.0805], ["Si", 0.4945, 0.161, 0.0068], ["Si", 0.3286, 0.9857, 0.6752], ["O", 0.9281, 0.9844, 0.603], ["O", 0.8596, 0.709, 0.8544], ["O", 0.7152, 0.2187, 0.2711], ["O", 0.4901, 0.7898, 0.2521], ["O", 0.7492, 0.9637, 0.2079], ["O", 0.4361, 0.8485, 0.8426], ["Si", 0.5534, 0.7815, 0.8799], ["Si", 0.9742, 0.3999, 0.7471], ["Si", 0.4309, 0.8391, 0.5803], ["Si", 0.1561, 0.5018, 0.236], ["O", 0.4683, 0.3111, 0.5943], ["O", 0.8475, 0.6085, 0.3178], ["O", 0.1694, 0.7961, 0.9488], ["O", 0.8993, 0.4995, 0.8022], ["O", 0.9205, 0.1808, 0.2302], ["O", 0.9297, 0.7856, 0.2082], ["O", 0.5076, 0.185, 0.3464], ["O", 0.4454, 0.4558, 0.9118], ["O", 0.2081, 0.1961, 0.8437], ["O", 0.3936, 0.2476, 0.9821], ["O", 0.5739, 0.5101, 0.5626], ["Si", 0.7381, 0.1984, 0.9702], ["Si", 0.4366, 0.9181, 0.9644], ["Sc", 0.3161, 0.2592, 0.577], ["Si", 0.999, 0.9042, 0.1912], ["O", 0.0693, 0.634, 0.8454], ["O", 0.1198, 0.1613, 0.3028], ["O", 0.5997, 0.9393, 0.3686], ["O", 0.7919, 0.8215, 0.3729], ["O", 0.3281, 0.9125, 0.0449], ["O", 0.7813, 0.1465, 0.6164], ["O", 0.8015, 0.2738, 0.0662], ["Si", 0.9952, 0.1179, 0.3251], ["Si", 0.1636, 0.0677, 0.8468], ["O", 0.869, 0.9245, 0.8071], ["O", 0.5143, 0.7322, 0.599], ["Si", 0.6086, 0.2757, 0.3316], ["O", 0.7519, 0.069, 0.0084], ["Si", 0.9763, 0.9515, 0.7259], ["Si", 0.317, 0.5166, 0.4223], ["O", 0.6055, 0.2276, 0.971], ["O", 0.9532, 0.6516, 0.6523], ["O", 0.2652, 0.2657, 0.4259], ["O", 0.3992, 0.5416, 0.7135]]}, "structure_after_r2scan": {"lattice_angstrom": [[12.071, 0.023, 0.076], [0.023, 11.909, 0.02], [0.076, 0.02, 11.676]], "sites_fractional": [["Si", 0.586, 0.3736, 0.5739], ["Si", 0.48, 0.9003, 0.3352], ["Si", 0.821, 0.2713, 0.2014], ["Sc", 0.0488, 0.5623, 0.5483], ["Si", 0.7954, 0.8242, 0.8693], ["O", 0.2108, 0.5719, 0.1376], ["O", 0.9532, 0.1493, 0.4477], ["O", 0.5409, 0.8325, 0.0099], ["Si", 0.9477, 0.6278, 0.7886], ["O", 0.472, 0.0407, 0.9386], ["O", 0.3937, 0.4499, 0.3353], ["O", 0.1814, 0.3684, 0.2429], ["Si", 0.4708, 0.4601, 0.2205], ["O", 0.5906, 0.6589, 0.396], ["O", 0.5072, 0.1289, 0.1367], ["O", 0.2375, 0.387, 0.9605], ["O", 0.4155, 0.8555, 0.4474], ["O", 0.1527, 0.0211, 0.9818], ["O", 0.1982, 0.5521, 0.3675], ["Sc", 0.1831, 0.7543, 0.763], ["O", 0.0643, 0.8499, 0.7195], ["Si", 0.5202, 0.6259, 0.5108], ["Sc", 0.1734, 0.6294, 0.9869], ["Si", 0.7321, 0.9413, 0.3446], ["O", 0.9375, 0.9704, 0.0862], ["O", 0.2519, 0.3801, 0.7372], ["Si", 0.2184, 0.2496, 0.3009], ["O", 0.1246, 0.8755, 0.1502], ["O", 0.8504, 0.3933, 0.2522], ["Si", 0.3691, 0.3739, 0.9936], ["O", 0.9933, 0.9829, 0.3003], ["Si", 0.8156, 0.7305, 0.2715], ["Si", 0.7782, 0.2561, 0.7028], ["O", 0.897, 0.3134, 0.687], ["O", 0.6696, 0.8092, 0.8206], ["O", 0.6388, 0.3344, 0.4512], ["O", 0.4589, 0.9584, 0.6452], ["Si", 0.5766, 0.6886, 0.2595], ["O", 0.1994, 0.6127, 0.6539], ["Si", 0.1944, 0.9013, 0.0325], ["O", 0.2872, 0.4467, 0.5403], ["Si", 0.1842, 0.3259, 0.849], ["O", 0.7783, 0.8556, 0.0034], ["Si", 0.4199, 0.569, 0.8453], ["Si", 0.2758, 0.5022, 0.6685], ["O", 0.7771, 0.2186, 0.8368], ["O", 0.6981, 0.7143, 0.2034], ["O", 0.7834, 0.026, 0.4345], ["O", 0.305, 0.6283, 0.8863], ["Si", 0.9194, 0.4942, 0.3111], ["Si", 0.4323, 0.1306, 0.2516], ["O", 0.4065, 0.002, 0.286], ["O", 0.0536, 0.3465, 0.8495], ["O", 0.5737, 0.3771, 0.2387], ["O", 0.394, 0.4171, 0.1194], ["O", 0.6765, 0.3398, 0.6713], ["Si", 0.864, 0.0809, 0.5277], ["O", 0.2616, 0.9844, 0.7993], ["O", 0.3197, 0.197, 0.2245], ["O", 0.0452, 0.0549, 0.7867], ["O", 0.0636, 0.4383, 0.6499], ["O", 0.2994, 0.8461, 0.6375], ["O", 0.5152, 0.5853, 0.1965], ["O", 0.9657, 0.4751, 0.436], ["O", 0.3904, 0.62, 0.4697], ["O", 0.024, 0.5215, 0.2255], ["O", 0.5292, 0.6441, 0.8648], ["O", 0.2919, 0.0983, 0.6144], ["Si", 0.8033, 0.967, 0.0775], ["Si", 0.496, 0.1578, 0.0031], ["Si", 0.3265, 0.9851, 0.6756], ["O", 0.9334, 0.9913, 0.6029], ["O", 0.8604, 0.707, 0.8571], ["O", 0.7147, 0.2215, 0.2714], ["O", 0.4948, 0.7964, 0.2479], ["O", 0.7527, 0.9656, 0.2077], ["O", 0.4374, 0.8438, 0.8425], ["Si", 0.553, 0.7762, 0.8801], ["Si", 0.9778, 0.3997, 0.7471], ["Si", 0.43, 0.839, 0.5823], ["Si", 0.1551, 0.5016, 0.2399], ["O", 0.4705, 0.3116, 0.5975], ["O", 0.8447, 0.6073, 0.3148], ["O", 0.1739, 0.7973, 0.9468], ["O", 0.9058, 0.4989, 0.8071], ["O", 0.9185, 0.1811, 0.2231], ["O", 0.9256, 0.7855, 0.2078], ["O", 0.5065, 0.1923, 0.3478], ["O", 0.4419, 0.45, 0.9073], ["O", 0.2067, 0.1931, 0.8442], ["O", 0.3955, 0.2429, 0.9774], ["O", 0.5705, 0.5117, 0.5639], ["Si", 0.738, 0.2003, 0.9677], ["Si", 0.4371, 0.9126, 0.9668], ["Sc", 0.3198, 0.2594, 0.5785], ["Si", 0.9967, 0.9018, 0.1888], ["O", 0.0699, 0.6356, 0.8504], ["O", 0.1183, 0.1614, 0.2939], ["O", 0.6007, 0.945, 0.3692], ["O", 0.7847, 0.8185, 0.3729], ["O", 0.3286, 0.9076, 0.0489], ["O", 0.7841, 0.1524, 0.6133], ["O", 0.7961, 0.2786, 0.064], ["Si", 0.9948, 0.1197, 0.3181], ["Si", 0.1622, 0.0656, 0.8511], ["O", 0.866, 0.9206, 0.8032], ["O", 0.5113, 0.7319, 0.6022], ["Si", 0.6082, 0.2803, 0.3303], ["O", 0.7573, 0.0718, 0.0065], ["Si", 0.9764, 0.9513, 0.7272], ["Si", 0.317, 0.518, 0.4237], ["O", 0.606, 0.2218, 0.9633], ["O", 0.9586, 0.6514, 0.6531], ["O", 0.2582, 0.2616, 0.4291], ["O", 0.3967, 0.5422, 0.7114]]}, "run_times": ["r²SCAN and HSE06 on the channel's crystal in our DFT code (8 atoms): 322 s on 16 vCPUs (Intel Xeon).", "melt, quench and vibrations of the glass with PET-MAD, 6 runs (115 atoms): 929 to 3,135 s each on 4 vCPUs (AMD EPYC, Intel Xeon).", "r²SCAN relaxation of the glass in our DFT code, 6 runs (115 atoms): 183 to 496 s each on 16 vCPUs (AMD EPYC, Intel Xeon).", "levels of the glass in our DFT code, once with HSE06 and twice with dielectric-dependent PBE0, 6 runs (115 atoms): 244 to 432 s each on 16 vCPUs (AMD EPYC, Intel Xeon).", "melt and quench of the insulator on the channel with PET-MAD, 10 runs (262 atoms): 617 to 1,680 s each on 16 vCPUs (AMD EPYC, Intel Xeon).", "r²SCAN relaxation of the stack in our DFT code, 10 runs (262 atoms): 230 to 549 s each on 16 vCPUs (AMD EPYC, Intel Xeon)."]}